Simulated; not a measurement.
{"formula": "Hf2InP", "space_group": "R3m", "property": "optical response and colour of a metal", "method": {"name": "r²SCAN", "program": "dft", "known_error": "In our tests on 21 metals, its reflectance near 633 nm missed the measured one by 4 percentage points in the median, but by 19 to 28 in copper, TiN and AuAl₂, and in an earlier test by 38 in VN."}, "notes": ["The spectrum is that of independent particles, without local fields or spin–orbit coupling. The free electrons' damping isn't calculated, but taken as 0.1 eV. The transitions between bands are smeared by 0.1 eV, and their lifetimes, which would smooth peaks and dips, are left out.", "A reflectance is a flat surface's at normal incidence, and the colour is that of its mirror reflection in daylight. They and ε are means over polarisations. The film is free-standing and has that mean ε, and the sunlight is AM1.5G. The sphere is far smaller than the wavelength, and a value for a range is a mean over photon energy.", "The lowest plasmon is taken as the first energy at which ε₁ rises through zero with an ε₂ under 2, or under 5 if that zero is sharp. The strongest peak of energy loss can lie far higher. Over 8 eV ε₁ often grazes zero, so the plasmon can be many eV wide, and another zero could have counted. Its energy hasn't been tested against measurement."], "values": {"unscreened_plasma_energy_of_free_electrons_eV": 3.7, "least_unscreened_plasma_energy_over_polarisations_eV": 3.19, "polarisation_of_plasmon_and_onset": "across c", "lowest_plasmon_eV": 17.72, "interband_onset_eV": null, "reflectance_percent": {"450 nm": 50, "550 nm": 49, "633 nm": 49, "650 nm": 50}, "permittivity_at_633_nm": {"ε1": 5.3, "ε2": 19}, "interband_ε2": {"0.5 eV": 30, "0.75 eV": 27, "1 eV": 27, "1.25 eV": 25, "1.5 eV": 22, "2 eV": 19, "3 eV": 15, "5 eV": 10}, "colour_CIELAB": {"L*": 76, "a*": 1, "b*": 0, "C*": 1}, "sunlight_absorbed_by_an_opaque_piece_percent": 48, "daylight_through_a_10_nm_film_percent": 24, "width_of_hyperbolic_range_eV": 0.0, "absorption_of_a_small_sphere_in_water_um2_per_um3": {"400 to 700 nm": 13, "700 to 1350 nm": 5.3}, "mean_interband_ε2_from_800_to_2500_nm": 26}, "structure": {"cell": {"a": 3.527, "c": 22.973}, "sites": [["Hf", "3a", 0, 0, 0], ["Hf", "3a", 0, 0, 0.2047], ["In", "3a", 0, 0, 0.4351], ["P", "3a", 0, 0, 0.6027]], "relaxed_in": "r²SCAN", "starting_structure": "a calculated one from the Alexandria database"}, "ground_state": {"method": "r²SCAN", "program": "dft", "energy_above_hull_meV_per_atom": 60, "magnetic_order": "none"}, "notes_on_the_results": {"notes": ["The free electrons' plasma energy is 3.70 eV (3.9 across c and 3.2 along c). The plasmon is given for light polarised across c, where the crystal conducts best. That polarisation's ε₁ first rises through zero at 0.75 eV, but with an ε₂ of 34 that is too damped to count as a plasmon. The lowest zero that is sharp, or has little loss, is the plasmon at 17.72 eV.", "For light polarised across c, the ε₂ of the transitions between bands is already over 1 at 0.3 eV, the lowest energy that is looked at, so no onset is given. A clear window, in which it stays under 1 just above the plasmon, is looked for only where the plasmon lies under 5 eV.", "At 633 nm, depending on the polarisation, it reflects 50% across c and 47% along c, a contrast of 3 points.", "The absorption of a small sphere of it in water has no strong, clear peak between 0.5 and 5 eV, but rises to 53 μm² per μm³ by 5 eV. The sphere's plasmon needs ε₁ near −3.5 and a small ε₂.", "From 4.17 eV to 4.90 eV, ε₁ is negative for one polarisation and positive for another, and that is the widest of several such stretches. But to count as hyperbolic it has to be larger in size than ε₂ in both, and no such range is 0.05 eV wide. Within that stretch it comes nearest at 4.26 eV, where ε is −1.9 + 13i across c and 1.7 + 13i along c."]}, "run_times": {"this_property": ["r²SCAN single point with independent-particle optics (4 atoms, 800 k-points, 71 bands, k·p interpolation between the k-points): 41 s on 4 vCPUs (AMD EPYC)."]}}